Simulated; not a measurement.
{"film": "amorphous InGaZnO₄", "defect": "one added H", "method": "Plane-wave PAW DFT in VASP 6.6.1, with the potentials In_d, Ga_d_GW, Zn, O and H, at 450 eV, in a periodic amorphous cell of about 72 metal atoms, made self-consistent at the one k-point (¼, ¼, ¼). Each run begins with a rough one in PBEsol, which in a charged cell gives a BRMIX warning, as it starts from neutral atoms. Every run is a single point at a structure that r²SCAN relaxed in our DFT code, in a cell that a learned potential had quenched. A defect's structure is a minimum from a search about one site. It needn't be the lowest there, nor its charge the stable one. The cell has one defect for about 100 O, and a uniform background cancels any charge. Its O are matched to the perfect film's by the least movement, which also names any vacant site, and a distance from the defect is from the nearest of that site and its H. r²SCAN and LAK are meta-GGAs, and HSE06 is a screened hybrid. A quadrupole coupling, as NMR sees it, is C_Q = eQV_zz/h, where V_zz is the largest principal value in size of the electric field gradient at the nucleus, with the atoms at rest and no spin. η is that tensor's asymmetry, from 0 to 1, and near 1 the sign of C_Q means little. Q is 2.85783 for ²H, −25.58 for ¹⁷O, 772 for ¹¹⁵In, 107 for ⁷¹Ga and 122 for ⁶⁷Zn, in mb (Pyykkö, Mol. Phys. 116, 1328, 2018), the last good to 8%. The cores are frozen, so their polarisation is left out. The atoms described are any H, any hydroxyl's O, the nearest metal to any H on metal and, where electrons are trapped, the nearby metal or pair of metals whose spheres gain most s electrons in r²SCAN. Beside an H, those must also match the metals that hold the electrons in our DFT code. If that leaves no O or no metal, the most changed one is added, which is that within 4 Å whose 1s level the defect moves most, up or down. In, Ga and Zn count as bonded to O within 2.65, 2.35 and 2.5 Å, and to H within 2.45, 2.2 and 2.25, and H to O within 1.3.", "film's_making": "The film is modelled by 8 cubic, periodic and stoichiometric cells of 168 atoms, with no surface and no hydrogen of their own. A learned potential cooled each from a melt, at 10 K/ps from 1,900 to 700 K, at no pressure. r²SCAN relaxed the cells to zero pressure, though a cube keeps a shear stress of about 1 GPa, and aged them: it put a vacancy (neutral, and +2) or a proton at each O, or a hydride beside each metal atom, relaxed, undid that and relaxed again, and kept any form that was over 0.04 eV lower with no O–O or metal–metal bond. A wider search can still find lower ones. A sputtered or ALD film isn't made so, and its structure may differ.", "known_errors": "Against PySCF's r²SCAN with all electrons in 11 small molecules, the gradients at In, Ga and Zn were on average 10 to 12% too small with the usual potentials, and 2 to 4% with semicore ones, which free the next s and p shells. With either they were about 4% too small at O, and 3% too large at H. In four cells of amorphous InGaZnO₄, semicore potentials raised In's by 10%, Ga's by 9% and Zn's by 4%. No value here is corrected for that. In five defects' cells with the usual potentials, a cutoff of 600 eV or four k-points moved an element's in r²SCAN by under 1% on average. No larger cell was tried, and no second code has repeated a film.", "lab_check": "Against seven measured couplings of Zn, Ga and O in crystalline oxides and hydroxides, r²SCAN's median miss was 20%, which misses our bar of 15%, LAK's 20% and HSE06's 18%. r²SCAN's were 20 to 26% too small at three Ga, 43% at the one Zn, and up to 17% too large at three O. With semicore potentials, which we tried afterwards, its median miss was 18%. We found none at In or H, or in a film.", "series": "Quadrupole couplings: added H atoms in amorphous InGaZnO₄", "cell": {"name": "cell 7, site 105", "atoms_with_no_defect": "In24 Ga24 Zn24 O96", "side_Å": 12.85, "film's_density_g/cm³": 5.84}, "charge": "−1", "hydrogen_is": "H on metal", "atoms_within_4_Å_of_the_defect_or_described_below,_by_their_numbers_in_this_cell,_xyz_in_Å": "H 168: 0.00 0.00 0.00; In 20: -0.72 -1.48 -0.79; In 5: 1.31 1.35 -0.57; O 164: 2.46 -0.10 0.55; O 78: -2.20 -0.98 0.76; O 105: 0.49 0.62 -2.43; Ga 39: -1.38 -0.39 2.30; Zn 53: 1.67 -1.67 1.38; O 121: -0.39 2.62 -0.84; O 149: -1.16 1.39 2.19; O 129: 0.25 -1.18 2.60; O 120: 0.76 -2.76 0.01; Zn 48: -1.33 1.34 -2.33; O 150: -1.67 -1.05 -2.60; In 7: -1.88 2.63 0.64; O 110: -2.98 1.30 -1.38; O 104: 2.43 2.75 0.79; Zn 60: -3.88 0.21 0.13; O 130: -1.70 -3.51 -0.54; O 101: 1.11 -2.05 -3.21", "about_this_form": ["This form came from a search for H on metal, which usually isn't the lowest at this charge: in r²SCAN a hydroxyl beside a metal–metal bond is often lower.", "The film doesn't go back once this defect is undone, so its changes include a lasting rearrangement."], "nuclei": [{"nucleus": "²H of atom 168", "is": "an H on metal", "neighbours_(and_how_many_O_each_metal_has)": "In at 1.82 Å (4 O), In at 1.96 Å (5 O); nearest O at 2.52 and 2.53 Å", "C_Q_MHz": {"r²SCAN": 0.06, "LAK": 0.062, "HSE06": 0.062}, "η": {"r²SCAN": 0.25, "LAK": 0.25, "HSE06": 0.25}}, {"nucleus": "¹⁷O of atom 150", "is": "the most changed O within 4 Å", "neighbours_(and_how_many_O_each_metal_has)": "Ga at 1.88 Å (4 O), Zn at 1.94 Å (4 O), In at 2.09 Å (4 O), Zn at 2.44 Å (5 O)", "from_the_defect_Å": 3.27, "in_the_perfect_film": "Ga at 1.86 Å (4 O), Zn at 1.92 Å (4 O), In at 2.15 Å (5 O), Zn at 2.38 Å (5 O)", "moved_from_there_Å": 0.14, "in_the_perfect_film_in_r²SCAN": {"C_Q_MHz": 3.86, "η": 0.72}, "C_Q_MHz": {"r²SCAN": 4.74, "LAK": 4.56, "HSE06": 4.88}, "η": {"r²SCAN": 0.13, "LAK": 0.12, "HSE06": 0.14}}, {"nucleus": "¹¹⁵In of atom 20", "is": "the nearest metal to an H on metal", "neighbours": "O at 2.09, 2.12, 2.20 and 2.27 Å; H at 1.82 Å; nearest metal Zn at 3.02 Å", "from_the_defect_Å": 1.82, "in_the_perfect_film": "O at 2.06, 2.10, 2.15, 2.20 and 2.26 Å; nearest metal Zn at 3.02 Å", "moved_from_there_Å": 0.25, "in_the_perfect_film_in_r²SCAN": {"C_Q_MHz": 260, "η": 0.9}, "C_Q_MHz": {"r²SCAN": 242, "LAK": 242, "HSE06": 252}, "η": {"r²SCAN": 0.41, "LAK": 0.41, "HSE06": 0.41}}], "other_atoms_within_4_Å": {"columns": "the atom (and its neighbours), its distance from the defect in Å, C_Q in MHz in the perfect film in r²SCAN, the same here in r²SCAN, LAK and HSE06, and η here in r²SCAN", "rows": ["In 5 (5 O and 1 H, was 5 O) 1.96 272 147 144 156 0.64", "O 164 (In3Zn) 2.52 -2.50 -2.51 -2.35 -2.61 0.87", "O 78 (InGaZn2) 2.53 -2.61 -2.34 -2.23 -2.46 0.83", "O 105 (InGaZn, was In2Zn) 2.55 3.16 2.15 2.11 2.20 0.57", "Ga 39 (4 O) 2.71 12.7 14.4 14.5 15.0 0.96", "Zn 53 (4 O) 2.74 17.4 17.7 18.0 18.0 0.60", "O 121 (In2Zn2) 2.77 3.49 -3.49 -3.29 -3.65 1.00", "O 149 (InGaZn) 2.84 4.26 4.69 4.37 4.91 0.88", "O 129 (Ga2Zn) 2.86 3.76 4.26 3.97 4.43 0.36", "O 120 (InGaZn2) 2.87 3.18 2.92 2.72 3.05 0.60", "Zn 48 (5 O) 3.00 21.5 29.7 30.3 30.4 0.61", "In 7 (5 O, was 6 O) 3.30 -226 -219 -217 -230 0.69", "O 110 (GaZn2, was InGaZn2) 3.53 -3.68 3.47 -3.35 3.60 0.99", "O 104 (In3Zn) 3.75 -1.94 -1.80 -1.68 -1.92 0.51", "Zn 60 (6 O) 3.89 21.2 -16.7 -17.3 -17.1 0.91", "O 130 (InGaZn2) 3.94 -1.31 -1.38 -1.30 -1.42 0.90", "O 101 (InGaZn) 3.97 3.89 4.30 3.89 4.56 0.32"]}, "run_times": ["r²SCAN ground state, with core levels and field gradients, in VASP, 2 runs (168 to 169 atoms): 541 to 613 s each on 16 vCPUs (AMD EPYC, Intel Xeon).", "LAK ground state, with core levels and field gradients, in VASP (169 atoms): 683 s on 16 vCPUs (Intel Xeon).", "HSE06 ground state, with core levels and field gradients, in VASP (169 atoms): 2,842 s on 16 vCPUs (Intel Xeon)."]}